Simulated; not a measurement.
{"formula": "BiThNTe2", "space_group": "P4/nmm", "property": "band gap", "method": {"name": "HSE06, without phonons or spin–orbit coupling, but for the values that name the coupling", "program": "dft", "known_error": "In our tests on 56 compounds of Tl, Pb or Bi, HSE06 without spin–orbit coupling missed the measured gap by 0.5 eV on average, and was usually too wide."}, "notes": ["HSE06's band edges were sought on its k-mesh, at points where the ground state's bands lie at or near their edges, and where its own levels pointed to a narrower gap. So a place that symmetry doesn't fix is usually taken from those bands, and is only rough.", "The change that spin–orbit coupling makes to the gap is from HSE06 made self-consistent with it.", "In our tests on 16 gaps under 4 eV, HSE06 with the coupling was 0.2 eV narrower than measured on average, and it can be 1 eV narrower in an ionic crystal.", "Coordinates of k are in the reciprocal axes of the conventional cell."], "caution": "Some of these results are doubtful; see the notes after them.", "values": {"band_gap_eV": 0.66, "gap_type": "indirect", "valence_top_at": "Γ", "conduction_bottom_at": "near k = (0.48, 0, 0.49)", "least_direct_gap_eV": 0.87, "least_direct_gap_at": "near k = (0.46, 0, 0.47)", "band_gap_with_spin_orbit_eV": 0.0}, "structure": {"origin_choice": 2, "cell": {"a": 4.238, "c": 16.017}, "sites": [["Bi", "2c", 0.25, 0.25, 0.3604], ["Th", "2c", 0.25, 0.25, 0.9315], ["N", "2a", 0.75, 0.25, 0], ["Te", "2c", 0.25, 0.25, 0.1818], ["Te", "2c", 0.25, 0.25, 0.5929]], "relaxed_in": "r²SCAN+rVV10", "starting_structure": "a calculated one from the Alexandria database"}, "ground_state": {"method": "r²SCAN+rVV10", "program": "dft", "energy_above_hull_meV_per_atom": 67, "band_gap_eV": 0.39, "band_gap_with_spin_orbit_eV": 0.0, "magnetic_order": "none"}, "notes_on_the_results": {"notes": ["With the coupling, any gap is under 0.05 eV.", "The remaining notes are on the crystal's structure and ground state.", "Spin–orbit coupling takes the ground state's density of states at the Fermi level from 0.00 to 0.05 per eV per atom."]}, "run_times": {"this_property": ["HSE06 single point with band energies, 3 runs (10 atoms): from 21 s (18 k-points, bands at 7 k-points) to 43 s (36 k-points, bands at 6 k-points) on 16 vCPUs (Intel Xeon), summing to 96 s.", "HSE06+SOC single point with band energies (10 atoms, 36 k-points, bands at 2 k-points): 2.9 min on 32 vCPUs (Intel Xeon).", "Together these used 2.0 vCPU-hours."]}}